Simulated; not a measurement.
{"formula": "VCo2Ga3", "space_group": "P4/mmm", "property": "plasma frequency and Fermi velocity", "method": {"name": "r²SCAN", "program": "The DFT code and BoltzTraP2 26.3.1", "known_error": "In our tests on 28 metals, its plasma frequencies missed the measured ones by 13% in the median and were mostly too high, most of all in the magnets Fe and FeSn, at 1.7 and 2.6 times the measured."}, "notes": ["BoltzTraP2 interpolated the bands from 140 irreducible k-points. The sums over the Fermi surface are at 300 K, without spin–orbit coupling. The plasma frequency is Drude's, unscreened. All electrons are taken to have one mean free path λ, which isn't calculated. Correlations that make electrons heavier are left out.", "These are the figures of the magnetic order that is given, and can change much with that order.", "The remaining notes are on the crystal's structure and ground state.", "r²SCAN puts the magnetic metals Cr, Fe and Co too low in energy beside many of their compounds, so one that has been made can seem unstable, most of all where that element is among its competing phases.", "r²SCAN can give a metal moments that are too large, or that the real one lacks, and can choose the wrong order."], "structure": {"cell": {"a": 2.731, "c": 10.148}, "sites": [["V", "1a", 0, 0, 0], ["Co", "2g", 0, 0, 0.3492], ["Ga", "1d", 0.5, 0.5, 0.5], ["Ga", "2h", 0.5, 0.5, 0.1945]], "relaxed_in": "r²SCAN", "starting_structure": "a calculated one from the Alexandria database"}, "values": {"plasma_frequency_eV": 2.81, "rms_fermi_velocity_1e5_m_per_s": 3.44, "resistivity_times_mean_free_path_1e-16_ohm_m2": 22.6, "lowest_plasma_frequency_eV": 2.13, "highest_plasma_frequency_eV": 3.1, "resistivity_times_mean_free_path_along_best_axis_1e-16_ohm_m2": 19.4, "resistivity_times_mean_free_path_along_worst_axis_1e-16_ohm_m2": 33.5}, "ground_state": {"method": "r²SCAN", "program": "dft", "energy_above_hull_meV_per_atom": 76, "magnetic_order": "antiferromagnetic"}, "notes_on_the_results": {"notes": ["The plasma frequency is 3.10 eV in the ab plane and 2.13 along c, with a root mean square of 2.81. On their own k-mesh, these sums have 0.32 states per eV and atom at the Fermi level.", "The resistivity times λ is 19.4 × 10⁻¹⁶ Ω m² in the ab plane and 33.5 along c, with a harmonic mean of 22.6."]}, "run_times": {"this_property": ["r²SCAN single point with band energies, 3 runs (12 atoms, 588 k-points, spin-polarised): from 15 s (bands at 60 k-points) to 41 s (bands at 320 k-points) on 16 vCPUs (AMD EPYC), summing to 74 s.", "BoltzTraP2, band interpolation and Boltzmann transport, 2 runs (12 atoms, 14 bands): 4 s (60 irreducible k-points) and 4 s (140 irreducible k-points) on 4 vCPUs (AMD EPYC).", "Together these used 20 vCPU-minutes."]}}